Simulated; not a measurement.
{"formula": "MoO3", "space_group": "Pna2_1", "property": "Raman spectrum", "method": {"name": "harmonic modes at Γ, from force constants, Born charges and Raman tensors by perturbation theory in r²SCAN, with Placzek's formula for a powder's areas at 532 nm and 300 K, off resonance", "program": "The DFT code, with our own scripts for the modes, their symmetries and their areas", "known_error": "In our tests on 40 insulators, half of 110 measured Raman lines were met within 1.4%, and nine in ten within 7%; the line of largest area was the one that is measured strongest in 8 of 10 crystals (whose spectra we took from memory), and no efficiency was set against a measured one."}, "notes": ["Strongest means of largest area. Widths aren't calculated, and a narrow line may stand taller.", "Only a few kinds of bond are examined in naming a mode's motion, so it may also stretch others.", "Polar modes are given at their transverse frequencies, with only the Raman area that is scattered within about 15 cm⁻¹ of those. Their longitudinal and oblique waves scatter at other frequencies, and are left out of the lines, the total and the shares.", "The remaining notes are on the crystal's structure and ground state.", "The gap in r²SCAN is typically 20 to 30% too narrow, by our tests."], "caution": "Some of these results are doubtful; see the notes after them.", "values": {"lines_allowed_by_symmetry": 45, "strongest_line_cm-1": 859, "strongest_line_percent_of_area": 51, "strongest_line_efficiency_1e-9_per_cm_per_sr": 5200, "total_efficiency_1e-9_per_cm_per_sr": 10000, "lines": [{"frequency_cm-1": 59, "symmetry": "A1", "area_percent_of_strongest": 19, "kinetic_energy_and_motion": "O 88%"}, {"frequency_cm-1": 70, "symmetry": "A2", "area_percent_of_strongest": 2, "kinetic_energy_and_motion": "Mo 66%, O 34%"}, {"frequency_cm-1": 77, "symmetry": "B1", "area_percent_of_strongest": "<1", "kinetic_energy_and_motion": "O 93%"}, {"frequency_cm-1": 90, "symmetry": "A2", "area_percent_of_strongest": 4, "kinetic_energy_and_motion": "O 63%, Mo 37%"}, {"frequency_cm-1": 105, "symmetry": "A2", "area_percent_of_strongest": "<1", "kinetic_energy_and_motion": "Mo 61%, O 39%"}, {"frequency_cm-1": 130, "symmetry": "A1", "area_percent_of_strongest": 3, "kinetic_energy_and_motion": "Mo 63%, O 37%"}, {"frequency_cm-1": 141, "symmetry": "A1", "area_percent_of_strongest": 5, "kinetic_energy_and_motion": "O 66%, Mo 34%"}, {"frequency_cm-1": 178, "symmetry": "A1", "area_percent_of_strongest": 2, "kinetic_energy_and_motion": "O 81%, Mo 19%"}, {"frequency_cm-1": 180, "symmetry": "B1", "area_percent_of_strongest": "<1", "kinetic_energy_and_motion": "Mo 65%, O 35%"}, {"frequency_cm-1": 205, "symmetry": "B2", "area_percent_of_strongest": "<1", "kinetic_energy_and_motion": "O 51%, Mo 49%"}, {"frequency_cm-1": 217, "symmetry": "A1", "area_percent_of_strongest": 2, "kinetic_energy_and_motion": "Mo 53%, O 47%"}, {"frequency_cm-1": 234, "symmetry": "B2", "area_percent_of_strongest": 1, "kinetic_energy_and_motion": "O 74%, Mo 26%"}, {"frequency_cm-1": 246, "symmetry": "B1", "area_percent_of_strongest": 1, "kinetic_energy_and_motion": "O 62%, Mo 38%"}, {"frequency_cm-1": 265, "symmetry": "A2", "area_percent_of_strongest": 1, "kinetic_energy_and_motion": "O 76%, Mo 24%"}, {"frequency_cm-1": 268, "symmetry": "B1", "area_percent_of_strongest": "<1", "kinetic_energy_and_motion": "O 96%"}, {"frequency_cm-1": 274, "symmetry": "A2", "area_percent_of_strongest": 1, "kinetic_energy_and_motion": "O 81%, Mo 19%"}, {"frequency_cm-1": 279, "symmetry": "B2", "area_percent_of_strongest": "<1", "kinetic_energy_and_motion": "O 83%, Mo 17%"}, {"frequency_cm-1": 283, "symmetry": "B2", "area_percent_of_strongest": "<1", "kinetic_energy_and_motion": "O 86%"}, {"frequency_cm-1": 298, "symmetry": "A2", "area_percent_of_strongest": "<1", "kinetic_energy_and_motion": "O 57%, Mo 43%"}, {"frequency_cm-1": 307, "symmetry": "A1", "area_percent_of_strongest": "<1", "kinetic_energy_and_motion": "O 97%"}, {"frequency_cm-1": 311, "symmetry": "B2", "area_percent_of_strongest": 6, "kinetic_energy_and_motion": "O 96%"}, {"frequency_cm-1": 319, "symmetry": "B1", "area_percent_of_strongest": "<1", "kinetic_energy_and_motion": "O 100%"}, {"frequency_cm-1": 344, "symmetry": "B1", "area_percent_of_strongest": "<1", "kinetic_energy_and_motion": "O 95%"}, {"frequency_cm-1": 349, "symmetry": "A1", "area_percent_of_strongest": 4, "kinetic_energy_and_motion": "O 79%, Mo 21%"}, {"frequency_cm-1": 354, "symmetry": "B2", "area_percent_of_strongest": "<1", "kinetic_energy_and_motion": "O 78%, Mo 22%"}, {"frequency_cm-1": 355, "symmetry": "B1", "area_percent_of_strongest": "<1", "kinetic_energy_and_motion": "O 79%, Mo 21%"}, {"frequency_cm-1": 359, "symmetry": "A2", "area_percent_of_strongest": "<1", "kinetic_energy_and_motion": "O 82%, Mo 18%"}, {"frequency_cm-1": 398, "symmetry": "B2", "area_percent_of_strongest": "<1", "kinetic_energy_and_motion": "O 92%"}, {"frequency_cm-1": 409, "symmetry": "A2", "area_percent_of_strongest": "<1", "kinetic_energy_and_motion": "O 90%"}, {"frequency_cm-1": 418, "symmetry": "A2", "area_percent_of_strongest": "<1", "kinetic_energy_and_motion": "O 98%"}, {"frequency_cm-1": 424, "symmetry": "A1", "area_percent_of_strongest": 1, "kinetic_energy_and_motion": "O 100%"}, {"frequency_cm-1": 447, "symmetry": "B2", "area_percent_of_strongest": "<1", "kinetic_energy_and_motion": "Mo 63%, O 37%"}, {"frequency_cm-1": 491, "symmetry": "B1", "area_percent_of_strongest": 1, "kinetic_energy_and_motion": "Mo 65%, O 35%"}, {"frequency_cm-1": 499, "symmetry": "A2", "area_percent_of_strongest": "<1", "kinetic_energy_and_motion": "O 99%; stretches Mo–O"}, {"frequency_cm-1": 544, "symmetry": "A1", "area_percent_of_strongest": 2, "kinetic_energy_and_motion": "O 100%; stretches Mo–O"}, {"frequency_cm-1": 757, "symmetry": "B2", "area_percent_of_strongest": "<1", "kinetic_energy_and_motion": "O 85%, Mo 15%; stretches Mo–O"}, {"frequency_cm-1": 769, "symmetry": "A2", "area_percent_of_strongest": 35, "kinetic_energy_and_motion": "O 88%; stretches Mo–O"}, {"frequency_cm-1": 770, "symmetry": "B2", "area_percent_of_strongest": "<1", "kinetic_energy_and_motion": "O 88%; stretches Mo–O"}, {"frequency_cm-1": 840, "symmetry": "B1", "area_percent_of_strongest": "<1", "kinetic_energy_and_motion": "O 91%; stretches Mo–O"}, {"frequency_cm-1": 859, "symmetry": "A1", "area_percent_of_strongest": 100, "kinetic_energy_and_motion": "O 91%; stretches Mo–O"}, {"frequency_cm-1": 904, "symmetry": "A1", "area_percent_of_strongest": 1, "kinetic_energy_and_motion": "O 81%, Mo 19%; stretches Mo–O"}, {"frequency_cm-1": 912, "symmetry": "B1", "area_percent_of_strongest": "<1", "kinetic_energy_and_motion": "O 80%, Mo 20%; stretches Mo–O"}, {"frequency_cm-1": 940, "symmetry": "B1", "area_percent_of_strongest": "<1", "kinetic_energy_and_motion": "O 100%; stretches Mo–O"}, {"frequency_cm-1": 1015, "symmetry": "A2", "area_percent_of_strongest": "<1", "kinetic_energy_and_motion": "O 93%; stretches Mo–O"}, {"frequency_cm-1": 1029, "symmetry": "B2", "area_percent_of_strongest": "<1", "kinetic_energy_and_motion": "O 97%; stretches Mo–O"}], "optical_modes_by_where_symmetry_allows_them": {"Raman": "12A2", "Raman and infrared": "11A1 + 11B1 + 11B2"}, "mean_electronic_permittivity": 5.3}, "measured": ["Measured on MoO3 (Pnma): electronic permittivity 5.31.", "Measured on MoO3 (Pnma): electronic permittivity 5 (300 K, average over directions).", "Measured on MoO3 (Pnma): electronic permittivity 5.7."], "structure": {"cell": {"a": 5.587, "b": 5.423, "c": 7.163}, "sites": [["Mo", "4a", 0.0834, 0.006, 0], ["O", "4a", 0.0083, 0.9309, 0.2479], ["O", "4a", 0.1987, 0.2867, 0.4594], ["O", "4a", 0.2488, 0.271, 0.0362]], "relaxed_in": "r²SCAN", "starting_structure": "a calculated one from the Materials Project"}, "ground_state": {"method": "r²SCAN", "program": "dft", "energy_above_hull_meV_per_atom": 0, "magnetic_order": "none"}, "notes_on_the_results": {"notes": ["In the vibration at 859 cm⁻¹, with the largest move of an atom taken as 0.1 Å, the first-order changes of length include −0.01 to +0.11 Å for Mo–O (1.73 to 1.91 Å long, and changing most at 1.73).", "For the three strongest lines, the sites with at least 15% of the kinetic energy are: O3 (56%) and O2 (36%) in the A1 line at 859 cm⁻¹; O3 (45%) and O2 (43%) in the A2 line at 769 cm⁻¹; O2 (48%) and O3 (36%) in the A1 line at 59 cm⁻¹. An element's sites are numbered in the structure's order.", "With a least direct gap of only 2.24 eV in r²SCAN, the Raman strengths are rough, and in our test a gap of 1.2 eV gave ZnO the wrong strongest line. They grow fast as a gap narrows, so any error in the gap shows in them, and a laser of 2.33 eV that is near the real gap, or above it, gives other strengths, by resonance.", "A separate calculation of its harmonic spectrum, by frozen waves, found no imaginary mode at its own wavevectors.", "The remaining notes are on the crystal's structure and ground state.", "The crystal's relaxation began in space group Pc with 16 atoms in the primitive cell, and ended within 0.03 Å of the higher symmetry of space group Pna2_1."]}, "run_times": {"this_property": ["r²SCAN DFPT Γ-point phonons, permittivity and Born charges with their ground state (16 atoms, 72 k-points, further k-points of its own for the field's response): 53 s on 16 vCPUs (AMD EPYC).", "r²SCAN DFPT Γ-point phonons with their ground state (16 atoms, 280 k-points): 2.0 min on 16 vCPUs (AMD EPYC).", "r²SCAN DFPT Raman tensors and χ⁽²⁾ with their ground state (16 atoms, 80 k-points, 100-point k-mesh for the density and further k-points of its own for the field's response): 2.5 min on 16 vCPUs (AMD EPYC).", "Together these used 87 vCPU-minutes."]}}